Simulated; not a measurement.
{"formula": "Sc8O2N", "space_group": "P-3m1", "property": "relaxed structure and formation energy", "method": {"name": "r²SCAN", "program": "dft", "known_error": "On compounds other than oxides and halides in our tests, it missed measured formation enthalpies by 0.06 eV per atom and volumes by 1.6% on average. Its competing phases and elements may have used any of our builds. Put on one zero, their energies agreed within 0.13 meV per atom in nine of ten, but about one magnetic run in fifty ended in another state."}, "notes": ["A learned potential took the relaxation's first steps, and DFT finished it. No distortion of lower symmetry was looked for, except any that an order of spins or orbitals brings, so the crystal may be unstable against one.", "The hull is built from a list of measured and predicted phases of these elements, in the same method. Most of those were relaxed by a learned potential and then loosely by DFT, which in a few left the potential's cell as it was.", "In our tests the cohesive energies of 22 transition metals missed by 0.4 eV per atom on average, and a compound carries its elements' errors in proportion.", "The states at the Fermi level are averaged over about 0.1 eV.", "A label such as Sc1 counts that element's sites, in the structure's order.", "The formation energy is relative to hcp Sc (ferromagnetic in r²SCAN, unlike the real metal; the moments lower that metal by about 40 meV per Sc atom), O₂ molecules and N₂ molecules.", "Our list of phases has no other structure of this formula, so none was compared."], "caution": "Some of these results are doubtful; see the notes after them.", "structure": {"cell": {"a": 6.661, "c": 5.47}, "sites": [["Sc", "2d", "1/3", "2/3", 0.2941], ["Sc", "6i", 0.1618, 0.8382, 0.7746], ["O", "2d", "1/3", "2/3", 0.6689], ["N", "1a", 0, 0, 0]], "relaxed_in": "r²SCAN", "before_relaxation": {"source": "a calculated one from the Alexandria database", "space_group": "P-3m1", "cell": {"a": 6.716, "c": 5.385}, "sites": [["Sc", "2d", "1/3", "2/3", 0.2772], ["Sc", "6i", 0.1603, 0.8397, 0.7736], ["O", "2d", "1/3", "2/3", 0.6588], ["N", "1a", 0, 0, 0]]}}, "values": {"formation_energy_eV_per_atom": -1.482, "energy_above_hull_meV_per_atom": 109, "cohesive_energy_eV_per_atom": 5.36, "band_gap_eV": 0.0, "states_at_fermi_level_per_eV_per_atom": 0.47, "unenhanced_sommerfeld_coefficient_mJ_per_K2_per_mol_of_atoms": 1.1, "density_g_per_cm3": 3.2, "volume_Å3_per_atom": 19.11, "magnetic_order": "antiferromagnetic", "kind_of_order_is_decided_in_this_method": false, "net_moment_μB_per_formula_unit": 0.0, "dimensions_of_bonding": 3, "is_polar": false, "nearest_neighbours_Å": {"Sc–O": 2.05, "Sc–N": 2.24}, "neighbours": {"Sc1": "1 O at 2.05 Å and 12 Sc (3 at 3.29, 6 at 3.35 and 3 at 3.46 Å)", "Sc2": "1 O at 2.06 Å, 1 N at 2.24 Å (O–Sc–N 163°) and 12 Sc at 3.09 to 3.54 Å", "O": "4 Sc (1 at 2.05 and 3 at 2.06 Å) [OSc₄ tetrahedron, angles 106 to 112°]", "N": "6 Sc at 2.24 Å [NSc₆ octahedron]"}, "lowest_mixture_of_other_formulas": [{"formula": "Sc", "share_of_atoms": 0.485}, {"formula": "Sc2ON", "space_group": "R-3m", "share_of_atoms": 0.364, "formation_energy_eV_per_atom": -2.767, "structure_is_by_analogy": true}, {"formula": "Sc2O3", "space_group": "Ia-3", "share_of_atoms": 0.151, "formation_energy_eV_per_atom": -3.857, "structure_is_from": "the Materials Project"}], "energy_above_that_mixture_meV_per_atom": 109}, "notes_on_the_results": {"notes": ["The magnetic order is undecided, since the lowest states are too close to rank with confidence. Only some starts reach its moments, and DFT often gives such a metal moments that the real one lacks, so this one's may not be real."]}, "run_times": {"relaxation_and_ground_state": ["The learned potential PET-MAD, first guess at the structure, which DFT may not use (11 atoms): 11 s on 4 vCPUs (AMD EPYC).", "r²SCAN single point, 11 runs (11 atoms): from 8 s (189 k-points, light settings) to 44 s (189 k-points, spin-polarised, light settings) on 4 vCPUs (AMD EPYC), summing to 4.2 min.", "r²SCAN single point, 7 runs (spin-polarised): from 12 s (22 atoms, 108 k-points, light settings) to 55 s (22 atoms, 288 k-points) on 16 vCPUs, summing to 3.5 min.", "r²SCAN relaxation, 4 runs: from 9 s (11 atoms, 243 k-points, 6 steps) to 2.8 min (22 atoms, 144 k-points, spin-polarised, 4 steps) on 16 vCPUs (AMD EPYC), summing to 3.8 min.", "r²SCAN single point with band energies (22 atoms, 288 k-points, bands at 82 k-points, spin-polarised): 65 s on 16 vCPUs (AMD EPYC).", "Together these used 2.5 vCPU-hours."]}}